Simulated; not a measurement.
{"formula": "Sc2Pt2Au", "space_group": "P4/mbm", "property": "orbital make-up of the electronic states", "method": {"name": "r²SCAN, with Löwdin's projections of the states", "program": "our DFT code", "known_error": "In our tests on 61 crystals, our DFT code and VASP agreed within 0.05 eV on a centre and 1 point on a share nine times in ten, but another choice of orbitals often changes a share by 10 to 60% of itself, and typically moves a centre by 0.1 eV, or by 0.3 for an early metal's d and 0.7 for a metal's p."}, "notes": ["Our DFT code projects the states on free atoms' orbitals, made orthogonal by Löwdin's method, and our own script averages over energy, so counts and shares are approximate.", "A shell's centre is the mean energy of the middle 80% of its filled states, over all its element's atoms, and its marks are the means around their 10% and 90% points. Its count includes its share of the bonds, so a formally empty shell has one too.", "Energies are from the Fermi level, and states are counted down to −12 eV, or −17 for Sc 3d. A shell may have gaps between its marks, so its centre is a mean and needn't be a level. Weight in a distant band can pull a mark far out, and the centre too.", "Densities of states are of both spins, and are converged to about 5%, except beside narrow peaks and in dips. Those at the Fermi level are averaged over about 0.1 eV, so beside a steep edge they take in its tail.", "The rest of the states lies in shells that aren't named, such as most elements' outer s, or in no orbital, as between the atoms. Most metals' empty p shells aren't projected on, so their neighbours' counts and shares take in part of that weight.", "The d shell of Sc is wide enough to take in part of the neighbours' states, so its weight in the filled states and at the Fermi level can be too high.", "These states are calculated without spin–orbit coupling, which would split Au 5d and Pt 5d."], "structure": {"cell": {"a": 7.401, "c": 3.344}, "sites": [["Sc", "4g", 0.1665, 0.6665, 0], ["Pt", "4h", 0.3663, 0.8663, 0.5], ["Au", "2b", 0, 0, 0.5]], "relaxed_in": "r²SCAN", "starting_structure": "a calculated one from the Alexandria database"}, "values": {"filled_shells": {"Sc 3d": {"electrons_per_atom": 1.8, "centre_eV": -3.0, "lower_mark_eV": -5.5, "upper_mark_eV": -0.4}, "Pt 5d": {"electrons_per_atom": 9.1, "centre_eV": -3.69, "lower_mark_eV": -5.3, "upper_mark_eV": -2.2}, "Au 5d": {"electrons_per_atom": 9.7, "centre_eV": -4.53, "lower_mark_eV": -5.6, "upper_mark_eV": -2.7}}, "states_at_the_fermi_level_per_eV_per_atom": 0.66, "mean_states_per_eV_per_atom_in_ranges_from_the_fermi_level": {"−1.5 to 0 eV": 0.38, "−0.3 to 0 eV": 0.44, "0 to 0.3 eV": 0.72, "0 to 1.5 eV": 0.6}, "shares_at_the_fermi_level_percent": {"Sc 3d": 55, "Pt 5d": 10, "Au 5d": 2, "the rest": 33}, "states_at_the_fermi_level_per_eV_per_atom_of_its_element": {"Sc 3d": 0.9, "Pt 5d": 0.16, "Au 5d": 0.062}}, "ground_state": {"method": "r²SCAN", "program": "our DFT code", "energy_above_hull_meV_per_atom": 40, "magnetic_order": "none"}, "notes_on_the_results": {"notes": ["Within 1.5 eV of the Fermi level the density of states, per eV and atom and averaged over about 0.1 eV, is highest (0.82) at +0.90 eV. It stays above half of that from −0.18 to +1.33 eV. Within 1.5 eV of the Fermi level it is lowest (0.30) at −0.80 eV."]}, "run_times": {"this_property": ["Our DFT code, r²SCAN single point with density of states (10 atoms, 275 k-points, 1,620-point k-mesh for the density of states): 17 s on 16 vCPUs (AMD EPYC)."]}}